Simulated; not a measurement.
{"formula": "BaCa2Zn2", "space_group": "Cmmm", "property": "optical response and colour of a metal", "method": {"name": "r²SCAN", "program": "dft", "known_error": "In our tests on 21 metals, its reflectance near 633 nm missed the measured one by 4 percentage points in the median, but by 19 to 28 in copper, TiN and AuAl₂, and in an earlier test by 38 in VN."}, "notes": ["The spectrum is that of independent particles, without local fields or spin–orbit coupling. The free electrons' damping isn't calculated, but taken as 0.1 eV. The transitions between bands are smeared by 0.1 eV, and their lifetimes, which would smooth peaks and dips, are left out.", "A reflectance is a flat surface's at normal incidence, and the colour is that of its mirror reflection in daylight. They and ε are means over polarisations. The film is free-standing and has that mean ε, and the sunlight is AM1.5G. The sphere is far smaller than the wavelength, and a value for a range is a mean over photon energy.", "The lowest plasmon is taken as the first energy at which ε₁ rises through zero with an ε₂ under 2, or under 5 if that zero is sharp. The strongest peak of energy loss can lie far higher. Over 8 eV ε₁ often grazes zero, so the plasmon can be many eV wide, and another zero could have counted. Its energy hasn't been tested against measurement."], "structure": {"cell": {"a": 4.487, "b": 16.799, "c": 4.446}, "sites": [["Ba", "2a", 0, 0, 0], ["Ca", "4j", 0, 0.339, 0.5], ["Zn", "4i", 0, 0.2103, 0]], "relaxed_in": "r²SCAN", "starting_structure": "a calculated one from the Alexandria database"}, "values": {"unscreened_plasma_energy_of_free_electrons_eV": 3.95, "least_unscreened_plasma_energy_over_polarisations_eV": 2.56, "polarisation_of_plasmon_and_onset": "along a", "lowest_plasmon_eV": 9.33, "interband_onset_eV": null, "reflectance_percent": {"450 nm": 56, "550 nm": 64, "633 nm": 63, "650 nm": 63}, "permittivity_at_633_nm": {"ε1": -7.3, "ε2": 8.9}, "interband_ε2": {"0.5 eV": 48, "0.75 eV": 32, "1 eV": 24, "1.25 eV": 19, "1.5 eV": 12, "2 eV": 8.4, "3 eV": 3.9, "5 eV": 2.8}, "plasmonic_quality_−ε1/ε2_at_633_nm": 0.83, "colour_CIELAB": {"L*": 83, "a*": -3, "b*": 7, "C*": 7}, "sunlight_absorbed_by_an_opaque_piece_percent": 33, "daylight_through_a_10_nm_film_percent": 47, "width_of_hyperbolic_range_eV": 0.0, "absorption_of_a_small_sphere_in_water_um2_per_um3": {"400 to 700 nm": 48, "700 to 1350 nm": 6.7}, "mean_interband_ε2_from_800_to_2500_nm": 26}, "ground_state": {"method": "r²SCAN", "program": "dft", "energy_above_hull_meV_per_atom": 22, "magnetic_order": "none"}, "notes_on_the_results": {"notes": ["The free electrons' plasma energy is 3.95 eV (4.7 along a, 2.6 along b and 4.3 along c). The plasmon is given for light polarised along a, where the crystal conducts best. That polarisation's ε₁ first rises through zero at 3.63 eV, but with an ε₂ of 2.7 that is too damped to count as a plasmon. With such a loss a zero counts only if its width is under a fifth of its energy, and this one's width is 1.29 eV. The lowest zero that is sharp, or has little loss, is the plasmon at 9.33 eV.", "For light polarised along a, the ε₂ of the transitions between bands is already over 1 at 0.3 eV, the lowest energy that is looked at, so no onset is given. A clear window, in which it stays under 1 just above the plasmon, is looked for only where the plasmon lies under 5 eV.", "At 633 nm, by axis, ε is −9.4 + 8.0i along a, −6.3 + 11i along b and −6.2 + 7.7i along c. Depending on the polarisation, it reflects 69% along a, 59% along b and 60% along c, a contrast of 11 points by the unrounded values.", "Between 0.5 and 5 eV, a small sphere of it in water absorbs with its most prominent peak at 2.98 eV, where its cross-section for each volume is 83 μm² per μm³ and ε is −3.0 + 2.8i for the polarisation that absorbs most. The sphere's plasmon needs ε₁ near −3.5 and a small ε₂.", "From 3.64 eV to 4.70 eV, ε₁ is negative for one polarisation and positive for another, and that is the widest of several such stretches. But to count as hyperbolic it has to be larger in size than ε₂ in both, and no such range is 0.05 eV wide. Within that stretch it comes nearest at 4.52 eV, where ε is −0.40 + 5.0i along a, −2.5 + 2.0i along b and 1.1 + 3.5i along c."]}, "run_times": {"this_property": ["r²SCAN single point with independent-particle optics (5 atoms, 384 k-points, 192-point k-mesh for the optics, 90 bands, k·p interpolation between the k-points): 47 s on 4 vCPUs (AMD EPYC)."]}}